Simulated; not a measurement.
{"formula": "Ba2MoN3", "space_group": "P-1", "property": "electric field gradients and quadrupole couplings", "method": {"name": "r²SCAN", "program": "dft", "known_error": "In our tests on 74 crystals, 83 quadrupole couplings of various elements lay typically 10% from the measured ones, and within 25% four times in five, though small ones can be far off."}, "notes": ["The gradients are for atoms at rest. Vzz is the tensor's principal value of largest size. A coupling is the size of eQVzz/h, for the isotope's tabulated quadrupole moment Q (Stone, IAEA, INDC(NDS)-0833, 2021). A site's number counts its element's sites in the structure's order."], "caution": "Some of these results are doubtful; see the notes after them.", "values": {"sites": {"Ba1": {"Vzz_1e21_V_per_m2": -9.32, "asymmetry": 0.36, "isotope": "137Ba", "quadrupole_coupling_size_MHz": 53.2, "highest_NQR_line_MHz": 27.2}, "Ba2": {"Vzz_1e21_V_per_m2": 5.81, "asymmetry": 0.72, "isotope": "137Ba", "quadrupole_coupling_size_MHz": 33.1, "highest_NQR_line_MHz": 17.9}, "Mo": {"Vzz_1e21_V_per_m2": -9.72, "asymmetry": 0.37, "isotope": "95Mo", "quadrupole_coupling_size_MHz": 5.17, "highest_NQR_line_MHz": 1.51}, "N1": {"Vzz_1e21_V_per_m2": 3.13, "asymmetry": 0.85, "Vzz_axis": "at 86° to its shortest bond (to Mo)", "isotope": "14N", "quadrupole_coupling_size_MHz": 1.55, "highest_NQR_line_MHz": 1.49}, "N2": {"Vzz_1e21_V_per_m2": -1.98, "asymmetry": 0.65, "Vzz_axis": "at 47° to its shortest bond (to Mo)", "isotope": "14N", "quadrupole_coupling_size_MHz": 0.98, "highest_NQR_line_MHz": 0.895}, "N3": {"Vzz_1e21_V_per_m2": 3.09, "asymmetry": 0.78, "Vzz_axis": "at 88° to its shortest bond (to Mo)", "isotope": "14N", "quadrupole_coupling_size_MHz": 1.53, "highest_NQR_line_MHz": 1.44}}}, "structure": {"cell": {"a": 6.201, "b": 6.446, "c": 7.196, "alpha": 72.34, "beta": 67.64, "gamma": 63.36}, "sites": [["Ba", "2i", 0.0799, 0.1911, 0.1804], ["Ba", "2i", 0.3411, 0.5666, 0.2958], ["Mo", "2i", 0.3571, 0.059, 0.6864], ["N", "2i", 0.1148, 0.3506, 0.7446], ["N", "2i", 0.3165, 0.9107, 0.4967], ["N", "2i", 0.4142, 0.8374, 0.9082]], "relaxed_in": "r²SCAN", "starting_structure": "a guess, made by putting other elements into a known structure and scaling its cell"}, "ground_state": {"method": "r²SCAN", "program": "dft", "energy_above_hull_meV_per_atom": 0, "magnetic_order": "none"}, "notes_on_the_results": {"notes": ["By Löwdin's projections, N1's p orbital along the axis of Vzz holds 1.31 electrons, and the two across it 1.40 each on average; N2's p orbital along the axis of Vzz holds 1.41 electrons, and the two across it 1.35 each on average; N3's p orbital along the axis of Vzz holds 1.29 electrons, and the two across it 1.38 each on average. These counts move charge from anions to cations, so they compare only between sites with like neighbours, and to about 0.03 electron. In our tests an imbalance of under 0.2 electron followed the gradient poorly.", "Where the asymmetry is near 1, Vzz's sign and axis say little.", "The remaining notes are on the crystal's structure and ground state.", "At its size, the gap in r²SCAN is typically 20 to 40% too narrow, by our tests, and can be under half the real one."]}, "run_times": {"this_property": ["r²SCAN single point with electric field gradients (12 atoms, 180 k-points): 11 s on 16 vCPUs (AMD EPYC).", "r²SCAN single point (12 atoms, 180 k-points): 12 s on 16 vCPUs (AMD EPYC).", "Together these used 6.1 vCPU-minutes."]}}